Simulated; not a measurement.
{"formula": "Ca4Au5Zn2", "space_group": "P2/m", "property": "Bader charges", "method": {"name": "r²SCAN, with Bader's analysis of the density", "program": "our DFT code", "known_error": "In our tests on over 100 crystals, our DFT code's and VASP's mean charges of an element differed by 0.01 e in the median, and by about 0.3 e at most, in perchlorates, where our DFT code's match a calculation with all the electrons."}, "notes": ["Sites are numbered by element in the order of the structure's list, and are given only where an element's atoms differ by 0.05 e or more.", "A Bader charge is not an oxidation state: in a salt it's usually smaller, and in an alloy it also counts how the atoms share the space.", "Our own script averages the atoms' charges, and gives any maximum of the density on a bond between two like atoms of a non-metal or metalloid to those atoms.", "Electrons between the atoms, as in an electride, count as an atom's unless the density has a maximum there.", "The values leave out spin–orbit coupling."], "values": {"mean_charges_e": {"Ca": 1.43, "Au": -1.04, "Zn": -0.27}, "charges_of_unlike_sites_e": {"Au1": -0.78, "Au2": -1.11, "Au3": -1.09}, "mean_basin_volumes_Å3": {"Ca": 13.9, "Au": 30.3, "Zn": 21.7}}, "structure": {"cell": {"a": 7.399, "b": 4.01, "c": 8.441, "beta": 90.99}, "sites": [["Ca", "2m", 0.2248, 0, 0.372], ["Ca", "2m", 0.2735, 0, 0.8742], ["Au", "1b", 0, 0.5, 0], ["Au", "2n", 0.0853, 0.5, 0.6515], ["Au", "2n", 0.3701, 0.5, 0.1279], ["Zn", "2n", 0.4272, 0.5, 0.6271]], "relaxed_in": "r²SCAN", "starting_structure": "a calculated one from the Alexandria database"}, "ground_state": {"method": "r²SCAN", "program": "our DFT code", "energy_above_hull_meV_per_atom": 70, "magnetic_order": "none"}, "run_times": {"this_property": ["Our DFT code, r²SCAN single point with Bader charges (11 atoms, 360 k-points): 13 s on 16 vCPUs (AMD EPYC)."]}}